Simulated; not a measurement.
{"property": "how strain changes a hop's barrier", "host": "θ-Al2O3", "formula": "Al2O3", "defect": "an interstitial Be", "symbol": "Be_i", "method": "Plane-wave PAW DFT, in a supercell of 190 sites with one k-point away from Γ, Gaussian smearing of 0.01 eV and no symmetry, at 0 K and without vibrations, dispersion or spin–orbit coupling. The starts are the lowest form and the highest saddle of the lowest path for long-range travel that a search with elastic bands had found in r²SCAN, without strain and with an older build. r²SCAN relaxed the atoms to 0.005 eV/Å without strain, and to 0.01 at each strain of the series. The saddle, to twice those forces, came from a minimum-mode search that tested its curvature and order once but not its ends, and was mostly followed by relaxations across that mode and our own Newton steps along it. HSE06 and PBEsol each moved the atoms again, without strain. Each method has its own lattice and elastic constants, and its cutoff's middle is 570 eV in r²SCAN, 510 eV in HSE06 and 510 eV in PBEsol. Each relaxed cell was searched for lower electronic states. A strained one starts from the unstrained structure and magnetic order, so another form may come lower under strain. Dipoles come from the stress less the perfect supercell's, averaged over the defect's own symmetry. Charged formation energies have Kumagai and Oba's correction, with r²SCAN's static permittivity and its slope in the strain. Their dipoles take the band edge's own slope, in place of the program's estimated offset. A barrier is a plain difference of energies.", "known_error": "This kind missed its check against measurements. The main methods missed five measured migration volumes, all small, by 93% of their mean size on average. Only one was in a host with a gap, germanium, where r²SCAN has the right sign but over twice the size. No saddle's anisotropy was checked. A migration volume can depend on the supercell's size, mostly in oxides and Ge. In r²SCAN a larger supercell changed 13 of 77 migration volumes by over 10% and 0.5 Å³, with a median of 19% among those. Ten of them were among the 32 in oxides, and two among the five in Ge.", "definitions": "Strain and stress are positive in tension. The conventional cell's a lies along x and its b in the plane of x and y, and tensors are listed as xx, yy, zz, yz, xz and xy. The elastic dipole is minus the formation energy's slope in the strain, with the atoms' chemical potentials fixed. The relaxation volume is that energy's slope in the pressure, where 1 Å³ is 6.24 meV/GPa. It's the crystal's change of volume at a fixed number of sites. An atom's listed neighbours are only its nearest, and may leave out bonds that are over about a tenth longer. A charged defect's values depend on where its electrons go, and have the Fermi level tied to the valence band's top unless they name the conduction band. Where a strain splits either edge, dipoles and slopes take its mean. The barrier is the saddle's energy over the lowest form's, which needn't lie beside it, and leaves out the defect's formation. The migration dipole is the saddle's less the mean over the lowest form's orientations, and a positive migration volume means that pressure raises the barrier. Under biaxial strain the crystal is a film on the named plane with a free face, and under uniaxial stress a bar along the named direction with free sides, both by linear elasticity.", "notes": ["Another saddle on the path lay within 0.15 eV of this one, and could become the highest under strain.", "Another form lay within 0.15 eV of the lowest, and could fall below it under strain.", "Another path's top lay within 0.15 eV of this saddle, and could come lower under strain.", "This charge needn't be the stable one at a given Fermi level.", "Without strain, one such path runs only along one line, or any equivalent one, and the search found none as low that spreads further.", "At a biaxial strain of -2% in r²SCAN, the saddle may have changed its form, as an atom moved 0.33 Å."], "host_crystal": {"space_group": "C2/m", "a_b_c_Å": {"r²SCAN": [11.809, 2.91, 5.621], "HSE06": [11.802, 2.908, 5.615], "PBEsol": [11.814, 2.919, 5.635]}, "β_in_r²SCAN_degrees": 104.1, "volume_per_atom_Å3": {"r²SCAN": 9.37, "HSE06": 9.35, "PBEsol": 9.42}, "bulk_modulus_GPa": {"r²SCAN": 203, "HSE06": 203, "PBEsol": 190}, "elastic_constants_in_r²SCAN_GPa": {"C11": 298, "C12": 123, "C13": 147, "C15": -30, "C22": 428, "C23": 71, "C25": 16, "C33": 444, "C35": 17, "C44": 83, "C46": 23, "C55": 113, "C66": 133}, "band_gap_eV": {"r²SCAN": 5.57, "HSE06": 6.6, "PBEsol": 4.55}, "gap_under_pressure_meV_per_GPa": {"r²SCAN": 44.9, "HSE06": 45.4, "PBEsol": 44.9}}, "lowest_form": {"charge": 2, "net_spin_μB": 0, "structure_in_r²SCAN": {"point_group_within_0.1_Å": "m", "in_words": "One Be lies between the sites, with 4 O at 1.58 to 1.75 Å and 2 Al at 2.18 to 2.24 Å. The host's other largest moves are Al by 0.35 Å and Al by 0.34 Å.", "nearest_atoms_Å": ["Be 0.00 0.00 0.00", "O -1.30 0.00 0.89", "O 1.00 1.29 -0.06", "O 1.00 -1.29 -0.06", "O -0.52 0.00 -1.67", "Al 1.62 -0.01 -1.45", "Al -2.11 -0.01 -0.76"]}, "Bader_charges_and_volumes_in_r²SCAN": "Be +1.74 e and 1.3 Å³; the perfect host's Al +2.59 e and 3.3 Å³; the perfect host's O -1.73 e and 13.4 Å³", "elastic_dipole_eV": {"r²SCAN": [10.2, 6.0, 2.4, 0.0, 5.5, 0.0], "HSE06": [10.1, 6.0, 2.3, 0.0, 5.7, 0.0], "PBEsol": [9.4, 5.7, 2.5, 0.0, 5.3, 0.0]}, "relaxation_volume_Å3": {"r²SCAN": 5.5, "HSE06": 5.5, "PBEsol": 5.8}, "relaxation_volume_with_the_Fermi_level_at_the_conduction_band_Å3": {"r²SCAN": 19.9, "HSE06": 20.1, "PBEsol": 20.2}}, "saddle": {"charge": 2, "net_spin_μB": 0, "structure_in_r²SCAN": {"point_group_within_0.1_Å": "1", "in_words": "One Be lies between the sites, with 1 O at 1.51 Å and 2 O at 1.69 Å. One Al lies between the sites, with 4 O at 1.72 to 1.86 Å and 1 Be at 2.36 Å. A site of Al, which in the perfect crystal has 4 neighbours at a mean 1.76 Å, is empty, with 3 O at 1.57 to 1.77 Å and 1 O at 1.96 Å from its middle.", "nearest_atoms_Å": ["Al 0.98 0.53 -0.15", "Be -1.08 -0.44 0.46", "O -0.88 -1.54 -0.57", "O -0.64 1.29 -0.52", "O 0.32 -0.11 1.35", "O -2.72 -0.07 0.27", "O 1.52 -0.10 -1.66", "O 2.65 1.24 0.24"]}, "Bader_charges_and_volumes_in_r²SCAN": "Be +1.76 e and 1.4 Å³; Al +2.57 e and 3.4 Å³", "elastic_dipole_eV": {"r²SCAN": [5.0, 4.6, 10.1, 1.5, -5.4, -2.5], "HSE06": [5.0, 4.6, 9.8, 1.4, -5.0, -2.5], "PBEsol": [4.3, 3.5, 10.2, 1.4, -4.8, -2.3]}, "relaxation_volume_Å3": {"r²SCAN": 4.8, "HSE06": 4.7, "PBEsol": 4.4}, "relaxation_volume_with_the_Fermi_level_at_the_conduction_band_Å3": {"r²SCAN": 19.1, "HSE06": 19.2, "PBEsol": 18.8}}, "hop": {"largest_moves_between_its_ends": "Al by (0.8, 0.5, 0.3) Å and Be by (0.2, 0.7, -0.6) Å", "barrier_eV": {"r²SCAN": 0.85, "HSE06": 0.81, "PBEsol": 0.68}, "migration_dipole_eV": {"r²SCAN": [-5.2, -1.3, 7.7, 1.5, -10.8, -2.5], "HSE06": [-5.1, -1.4, 7.5, 1.4, -10.7, -2.5], "PBEsol": [-5.0, -2.2, 7.7, 1.4, -10.1, -2.3]}, "migration_volume_Å3": {"r²SCAN": -0.7, "HSE06": -0.8, "PBEsol": -1.3}, "slopes_of_the_barrier": {"meV_per_%_of_biaxial_strain": {"(0 0 1)": {"r²SCAN": 126, "HSE06": 123, "PBEsol": 140}}, "meV_per_%_of_strain_under_uniaxial_stress": {"[1 0 0]": {"r²SCAN": 110, "HSE06": 107, "PBEsol": 108}}}, "classical_rates_with_an_assumed_prefactor_of_1e13_per_s": {"at_400_°C": {"log10_of_hops_per_s": {"r²SCAN": 6.7, "HSE06": 7.0, "PBEsol": 7.9}, "factor_at_1_GPa_of_pressure": {"r²SCAN": 1.1, "HSE06": 1.1, "PBEsol": 1.2}, "range_of_the_methods_in_decades": 1.3}}}, "agreement_of_the_methods": "Each of the defect's volumes and slopes has 3 methods. Of the 7 that aren't close to zero, they agree on every sign, and their range is a median 5% of the largest size.", "series_in_r²SCAN": {"hydrostatic_pressure": {"volume_change_%": [-1.5, 0.0, 1.5], "pressure_GPa": [3.14, 0.0, -2.97], "lowest_form": {"mean_distance_from_Be_to_its_4_nearest_O_Å": [1.641, 1.647, 1.652]}, "saddle": {"mean_distance_from_Be_to_its_3_nearest_O_Å": [1.631, 1.632, 1.633]}, "barrier_eV": [0.83, 0.847, 0.858]}, "biaxial_strain_on_(0 0 1)": {"strain_%": [-2.0, -1.0, 0.0, 1.0, 2.0], "stress_GPa": [-8.51, -4.3, 0.0, 4.27, 8.45], "volume_change_per_unit_strain": 1.5, "lowest_form": {"mean_distance_from_Be_to_its_4_nearest_O_Å": [1.635, 1.641, 1.647, 1.652, 1.658]}, "saddle": {"mean_distance_from_Be_to_its_3_nearest_O_Å": [1.644, 1.635, 1.632, 1.631, 1.631]}, "barrier_eV": [0.458, 0.695, 0.847, 0.953, 1.028]}, "uniaxial_stress_along_[1 0 0]": {"strain_%": [-1.0, 0.0, 1.0], "stress_GPa": [-2.09, 0.0, 2.14], "volume_change_per_unit_strain": 0.45, "lowest_form": {"mean_distance_from_Be_to_its_4_nearest_O_Å": [1.645, 1.647, 1.648]}, "saddle": {"mean_distance_from_Be_to_its_3_nearest_O_Å": [1.627, 1.632, 1.639]}, "barrier_eV": [0.736, 0.847, 0.957]}}, "run_times": ["r²SCAN relaxation and search for lower states of the perfect supercell, in the DFT code (190 atoms): 121 s on 8 vCPUs (AMD EPYC).", "r²SCAN relaxation and search for lower states, in the DFT code (191 atoms): 318 s on 8 vCPUs (Intel Xeon Platinum 8488C).", "r²SCAN relaxations and searches for lower states under strain of the perfect supercell, in the DFT code, 3 runs (190 atoms): 175 to 450 s each on 8 vCPUs (AMD EPYC).", "r²SCAN relaxations and searches for lower states under strain, in the DFT code (191 atoms): 1,138 s on 8 vCPUs (AMD EPYC 9755).", "r²SCAN saddle search and search for lower states, in the DFT code (191 atoms): 941 s on 8 vCPUs (AMD EPYC 9845).", "r²SCAN saddle searches and searches for lower states under strain, in the DFT code (191 atoms): 1,298 s on 8 vCPUs (AMD EPYC 9755).", "HSE06 relaxation and search for lower states of the perfect supercell, in the DFT code (190 atoms): 25 s on one H200.", "HSE06 relaxation and search for lower states, in the DFT code (191 atoms): 25 s on one H100.", "HSE06 saddle search and search for lower states, in the DFT code (191 atoms): 25 s on one H100.", "PBEsol relaxation and search for lower states of the perfect supercell, in the DFT code (190 atoms): 55 s on 8 vCPUs (AMD EPYC).", "PBEsol relaxation and search for lower states, in the DFT code (191 atoms): 95 s on 8 vCPUs (AMD EPYC 9755).", "PBEsol saddle search and search for lower states, in the DFT code (191 atoms): 136 s on 8 vCPUs (AMD EPYC 9755)."]}